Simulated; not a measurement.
{"title": "First ligand exchange, on hydroxylated monoclinic HfO₂(001), with 7.6 bridging OH per nm²: TaCl₅ binds at O–H and loses Cl as HCl", "sort": "first ligand exchange", "process": "Steps of this sort occur in a precursor's half-cycle of atomic layer deposition. These molecules and this surface are one of many combinations that were calculated for comparison, and need not be a working process.", "equation": "O–H* + TaCl₅ → O–TaCl₄* + HCl", "notation": "A star marks what is bound to the surface.", "surface": "hydroxylated monoclinic HfO₂(001), with 7.6 bridging OH per nm²", "molecules": ["TaCl₅, tantalum pentachloride", "HCl, hydrogen chloride"], "series": [{"series": "on several surfaces: TaCl₅ binds at X–H and loses Cl as HCl", "what_changes": "the surface", "here": "hydroxylated monoclinic HfO₂(001), with 7.6 bridging OH per nm²"}, {"series": "on hydroxylated monoclinic HfO₂(001), with 7.6 bridging OH per nm²: TaL₅ binds at O–H and loses L as HL", "what_changes": "the ligand L", "here": "Cl"}, {"series": "on hydroxylated monoclinic HfO₂(001), with 7.6 bridging OH per nm²: TaCl₅ loses one Cl after another, the first as it arrives from the gas", "what_changes": "the number of ligands already lost", "here": 0}], "method": {"slab": "The slab was cut from the bulk crystal, with 4 trilayers, of which the lowest is held. Water was split on it, at places that were sought with the learned potential PET-MAD and ranked in r²SCAN+rVV10. Its back has the same ending, which is held too. The cell has r²SCAN+rVV10's own lattice constants. For this record DFT relaxed all but the 36 held atoms of the slab's 120 (Hf₃₂H₁₆O₇₂), in a periodic cell of 10.18 by 10.37 Å at 90° (1.06 nm²) that is 27.5 Å high.", "dft": "Plane-wave PAW DFT in our DFT code, with a cutoff of 540 eV (around which the plane waves fade out), the Γ point alone, Gaussian smearing of 0.01 eV and a dipole correction. Each gas is one molecule in a box, at the same cutoff. Structures were converged on r²SCAN+rVV10's own forces, to 0.03 eV/Å unless a doubt says otherwise, by our optimiser, in which a learned potential only chooses the next point. Each energy is then a single point with a search for lower electronic states, magnetic ones included. The values in HSE06-D3(BJ), rev-vdW-DF2, RPBE and ωB97M-V are such single points on r²SCAN+rVV10's structures, and not those methods' own minima or saddles. RPBE has no dispersion term, so can put a state that dispersion binds, as it does a large adsorbed molecule, far too high.", "search": "Paths were searched with the potential PET-MAD (PET-MAD-S 1.6, learned from r²SCAN without spin), with D3(BJ) added. From 28 choices of reacting atoms it relaxed 206 poses with the bonds half made, tried to climb from 32 of them to saddles, and drove the bonds from 20 other starts, and found 11 paths, repeats included. The choices were of these sorts: at an OH bonded to two Hf, with that group's own hydrogen; at an OH bonded to two Hf, with the proton of a neighbour, an OH bonded to two Hf; at an O atom bonded to two Hf, with the proton of a neighbour, an OH bonded to two Hf; at an OH bonded to two Hf, with that group's own hydrogen, from a start that also touches an OH bonded to two Hf; at an OH bonded to two Hf, with that group's own hydrogen, from a start that also touches an O atom bonded to two Hf. A second learned potential made 169 further searches for saddles and relaxed 200 poses of the adsorbed gas. 5 of the lowest paths were then tried in DFT. The record gives one that runs downhill from the gas if there is one, and otherwise the lowest, preferring those without side reactions. Each saddle has a negative curvature in DFT, and was followed down on both sides. A lower path, or another reaction altogether, may exist. Any barrier between the gas and the path's start wasn't searched for in DFT.", "zero_point_terms": "They are harmonic, from the vibrations of 13 atoms at and around the reacting bonds, with all the others held. Each is for r²SCAN+rVV10's own states, and needn't suit a method whose value is between others.", "warnings": "The optimiser's points go through the program's interface for dynamics, which can warn of a trajectory's energy whenever the search jumps to an unrelated structure. A real change of electronic state at a given structure shows against its single point, and is then listed as a doubt."}, "known_errors": ["This sort of step missed our check against measurements. Against 4 measured apparent activation energies, of silanes with silica's OH and of water with Al–CH₃, with zero-point terms added, r²SCAN+rVV10 was off by 0.27 eV on average (31% of their mean size), and too low in 2. On the same structures the error was 0.26 eV (30%) in HSE06-D3(BJ), 0.28 eV (33%) in rev-vdW-DF2, 0.48 eV (56%) in RPBE. Of 5 differences over 0.3 eV between those cases, r²SCAN+rVV10 had the right sign in 3, and was off by 0.45 eV (55%) on average. One reference was measured in supercritical CO₂, and one is our slope through two measured rates. No barrier of a metal precursor, or on a nitride, was checked. As a rough test of energies, one molecule's ligand exchanges in r²SCAN+rVV10 released this share of a whole cycle's measured heat, which includes the film's condensation: 72% for Al₂O₃.", "In 97 random steps of this kind, searched with one potential, a second search with twice the tries found a path more than 0.1 eV lower, or one with no barrier, in 16, where barriers averaged 0.9 eV. Three slower ones hadn't ended, and neither search can find a mechanism that wasn't among its routes.", "On our structures, mostly of non-metals, VASP's single points repeated 133 of r²SCAN+rVV10's barriers to 0.008 eV on average (1% of their mean size), and 159 reaction energies to 0.012 eV (1%). A finer k-mesh moved such values by under 0.01 eV on average (under 1%), and by 0.17 eV at most.", "Energies are electronic ones, extrapolated to no smearing, with no zero-point, thermal or entropy terms and no spin–orbit coupling. They hold for this slab and coverage, and the slab's size wasn't varied for this case."], "doubts": ["Some of these results are doubtful; see the notes after them."], "reacting_bonds": {"site_and_mechanism": "at an OH bonded to two Hf, with that group's own hydrogen, from a start that also touches an OH bonded to two Hf", "bonds_to_form": ["H117–Cl122", "Ta121–O114"], "bonds_to_break": ["O114–H117"], "pairs_that_the_search_drew_together": ["Ta121–O102"], "bonds_free_to_break_or_stay": ["Ta121–Cl122"]}, "outcome": "One saddle was found on the path.", "values": [{"quantity": "barrier", "definition": "The energy of the saddle less that of the adsorbed complex. The path itself starts 0.07 eV above the latter, and no barrier between those two was calculated.", "eV": {"r²SCAN+rVV10": 0.69, "HSE06-D3(BJ)": 0.76, "rev-vdW-DF2": 0.67, "RPBE": 0.91, "ωB97M-V": 0.85}, "agreement": "The slab's 4 methods with dispersion span 0.18 eV, or 26% of r²SCAN+rVV10's value.", "zero_point_term_to_add_eV": {"r²SCAN+rVV10": -0.13}}, {"quantity": "saddle's energy from the gas"}, {"quantity": "reverse barrier, with further reactions", "definition": "The energy of the saddle less that of the path's end. It isn't that of the equation as written, since other bonds have changed too (in the path's end, Hf98–Cl125 and O107–Ta121 formed, and Ta121–Cl125 parted).", "eV": {"r²SCAN+rVV10": 0.78, "HSE06-D3(BJ)": 0.8, "rev-vdW-DF2": 0.67, "RPBE": 0.6, "ωB97M-V": 0.94}, "agreement": "The slab's 4 methods with dispersion span 0.27 eV, or 35% of r²SCAN+rVV10's value.", "zero_point_term_to_add_eV": {"r²SCAN+rVV10": -0.06}}, {"quantity": "largest rise", "definition": "Each method's own largest rise from one state to a later one, between the reactants and the products, among the states that it calculated. In r²SCAN+rVV10 it's from the adsorbed complex to the saddle.", "eV": {"r²SCAN+rVV10": 0.69, "HSE06-D3(BJ)": 0.76, "rev-vdW-DF2": 0.67, "RPBE": 0.99, "ωB97M-V": 0.85}, "agreement": "The slab's 4 methods with dispersion span 0.18 eV, or 26% of r²SCAN+rVV10's value.", "zero_point_term_to_add_eV": {"r²SCAN+rVV10": -0.13}}, {"quantity": "adsorption energy", "definition": "The energy of the adsorbed complex less that of the reactants apart. It's negative where the gas binds, before it reacts. Only places near the reacting sites were searched.", "eV": {"r²SCAN+rVV10": -2.28, "HSE06-D3(BJ)": -2.58, "rev-vdW-DF2": -1.84, "RPBE": 0.08, "ωB97M-V": -2.56}, "agreement": "The slab's 4 methods with dispersion agree on the sign, and span 0.74 eV, or 32% of r²SCAN+rVV10's value. RPBE, without dispersion, has the opposite sign to r²SCAN+rVV10.", "zero_point_term_to_add_eV": {"r²SCAN+rVV10": 0.03}}, {"quantity": "reaction energy, with further reactions", "definition": "The energy of the products apart less that of the reactants apart. It's negative where the step releases energy. The surface after was relaxed from this path's end, and may not be in its lowest form. It isn't that of the equation as written, since other bonds have changed too (in the surface after the step, Hf98–Cl125 and O107–Ta121 formed, and Ta121–Cl125 parted).", "eV": {"r²SCAN+rVV10": -1.83, "HSE06-D3(BJ)": -2.08, "rev-vdW-DF2": -1.4, "RPBE": 0.27, "ωB97M-V": -2.11}, "agreement": "The slab's 4 methods with dispersion agree on the sign, and span 0.71 eV, or 39% of r²SCAN+rVV10's value. RPBE, without dispersion, has the opposite sign to r²SCAN+rVV10.", "zero_point_term_to_add_eV": {"r²SCAN+rVV10": -0.09}}, {"quantity": "reaction energy to the lowest product found", "definition": "The same equation's energy, to the lowest product of a separate search over sites and conformers, which a learned potential proposed and DFT relaxed. No path to that product was calculated. This case's series take this value. Its route or site, before it relaxed: at an OH bonded to two Hf, with that group's own hydrogen, from a start that also touches an O atom bonded to two Hf. In it O108 is bonded to Ta121, Hf97 and Hf95; O116 is bonded to Ta121, Hf95 and Hf100; Ta121 is bonded to O116, O108, Cl125, Cl123, Cl124 and Cl126.", "eV": {"r²SCAN+rVV10": -1.95, "HSE06-D3(BJ)": -2.25, "rev-vdW-DF2": -1.63, "RPBE": -0.39, "ωB97M-V": -2.21}, "agreement": "The slab's 4 methods with dispersion agree on the sign, and span 0.62 eV, or 32% of r²SCAN+rVV10's value. RPBE, without dispersion, has the same sign as r²SCAN+rVV10."}, {"quantity": "reaction energy before anything leaves, with further reactions", "definition": "The energy of the path's end less that of the reactants apart. It isn't that of the equation as written, since other bonds have changed too (in the path's end, Hf98–Cl125 and O107–Ta121 formed, and Ta121–Cl125 parted).", "eV": {"r²SCAN+rVV10": -2.37, "HSE06-D3(BJ)": -2.62, "rev-vdW-DF2": -1.85, "RPBE": 0.39, "ωB97M-V": -2.66}, "agreement": "The slab's 4 methods with dispersion agree on the sign, and span 0.81 eV, or 34% of r²SCAN+rVV10's value. RPBE, without dispersion, has the opposite sign to r²SCAN+rVV10.", "zero_point_term_to_add_eV": {"r²SCAN+rVV10": -0.04}}, {"quantity": "desorption energy of what leaves, with further reactions", "definition": "The energy of the products apart less that of the path's end. It includes the surface's relaxation afterwards, and no barrier to it was searched for. It isn't that of the equation as written, since other bonds have changed too (in the surface after the step, Hf98–Cl125 and O107–Ta121 formed, and Ta121–Cl125 parted; in the path's end, Hf98–Cl125 and O107–Ta121 formed, and Ta121–Cl125 parted).", "eV": {"r²SCAN+rVV10": 0.55, "HSE06-D3(BJ)": 0.54, "rev-vdW-DF2": 0.45, "RPBE": -0.11, "ωB97M-V": 0.55}, "agreement": "The slab's 4 methods with dispersion agree on the sign, and span 0.10 eV, or 18% of r²SCAN+rVV10's value. RPBE, without dispersion, has the opposite sign to r²SCAN+rVV10.", "zero_point_term_to_add_eV": {"r²SCAN+rVV10": -0.05}}], "rate_constants": {"about": "log₁₀ of rates in s⁻¹ over one saddle at one site, by harmonic transition-state theory. Each takes its method's energies, and r²SCAN+rVV10's quantum vibrations of the atoms that the zero-point terms cover, with those under 50 cm⁻¹ raised to that. The spread is that of the methods with dispersion. It isn't the whole error, since tunnelling, other paths, anharmonic motion and the other atoms' entropy are left out. None is given where a barrier is too low for the theory, or from a molecule that the method binds by under 3kT. They haven't been checked against measurements, and aren't rates of growth or etching.", "tables": [{"of": "From the adsorbed complex over the saddle. The molecule can desorb instead, so this doesn't rank gases by how readily they react.", "rates": [{"celsius": 100, "log10_per_second": {"r²SCAN+rVV10": 5.1, "HSE06-D3(BJ)": 4.2, "rev-vdW-DF2": 5.4, "RPBE": null, "ωB97M-V": 3.0}, "spread_in_decades": 2.4}, {"celsius": 200, "log10_per_second": {"r²SCAN+rVV10": 6.7, "HSE06-D3(BJ)": 6.0, "rev-vdW-DF2": 6.9, "RPBE": null, "ωB97M-V": 5.0}, "spread_in_decades": 1.9}, {"celsius": 300, "log10_per_second": {"r²SCAN+rVV10": 7.7, "HSE06-D3(BJ)": 7.2, "rev-vdW-DF2": 7.9, "RPBE": null, "ωB97M-V": 6.4}, "spread_in_decades": 1.5}, {"celsius": 400, "log10_per_second": {"r²SCAN+rVV10": 8.5, "HSE06-D3(BJ)": 8.0, "rev-vdW-DF2": 8.7, "RPBE": null, "ωB97M-V": 7.3}, "spread_in_decades": 1.4}]}]}, "states": {"about": "All of these are r²SCAN+rVV10's, unless a key names another method. An atom's number is its place in the cell, and a bonded neighbour is any atom within about 1.3 times the sum of the covalent radii, which at a saddle can be a mere contact. Energies count from the surface before the step, with any arriving gas far away. An imaginary wavenumber is from DFT's curvature along a direction that the optimiser's model gave, so its size is a lower limit. Stiff vibrations are the harmonic ones above 1300 cm⁻¹, of the atoms around the reacting bonds alone. A slab's gap and edges are those of the whole thin slab at its k-points, surface states and underside included, so they aren't the material's own. Where a molecule has no bound empty level, its LUMO is a state of its box. The dipole is the whole cell's, and is positive where its positive end is on top.", "in_order": [{"state": "the surface before the step", "is": "a minimum", "lengths_Å": {"O114–H117": 0.96}, "stiff_vibrations_per_cm": [3487, 3848], "bonded_neighbours_Å": {"O102": "H111 0.98, Hf97 2.15, Hf94 2.18", "O114": "H117 0.96, Hf98 2.13, Hf94 2.20", "H117": "O114 0.96"}, "bader_charges_e": {"O102": -1.33, "O114": -1.29, "H117": 0.6}, "gap_eV": {"r²SCAN+rVV10": 4.83, "HSE06-D3(BJ)": 5.98}, "band_edges_from_the_vacuum_eV": {"r²SCAN+rVV10": {"highest_filled": -7.09, "lowest_empty": -2.26}, "HSE06-D3(BJ)": {"highest_filled": -7.83, "lowest_empty": -1.85}}, "dipole_e_Å": -0.01}, {"state": "the arriving gas", "is": "a molecule of TaCl₅", "lengths_Å": {"Ta121–Cl122": 2.27}, "bonded_neighbours_Å": {"Ta121": "Cl122 2.27, Cl124 2.27, Cl123 2.27, Cl126 2.32, Cl125 2.32", "Cl122": "Ta121 2.27"}, "bader_charges_e": {"Ta121": 2.56, "Cl122": -0.5}, "homo_lumo_gap_eV": {"r²SCAN+rVV10": 3.79, "HSE06-D3(BJ)": 4.69}}, {"state": "the adsorbed complex", "is": "a minimum off the path, the lowest that was found with the gas whole, which may lie at another site", "energy_eV": -2.28, "lengths_Å": {"Ta121–Cl122": 2.58, "Ta121–O108": 1.96, "Ta121–O113": 2.16}, "stiff_vibrations_per_cm": [3392, 3845], "bonded_neighbours_Å": {"O108": "Ta121 1.96, Hf97 2.12, Hf95 2.17", "O113": "H118 0.97, Ta121 2.16, Hf97 2.23, Hf93 2.46", "Ta121": "O108 1.96, O113 2.16, Cl126 2.29, Cl124 2.38, Cl125 2.41, Cl122 2.58, Cl123 2.69", "Cl122": "Ta121 2.58, Hf98 2.72"}, "bader_charges_e": {"O108": -1.26, "O113": -1.29, "Ta121": 2.73, "Cl122": -0.65, "sum over the atoms from the gas": -0.23}, "gap_eV": {"r²SCAN+rVV10": 2.97, "HSE06-D3(BJ)": 3.93}, "dipole_e_Å": -0.63, "other_bonds_since_the_reactants": "Hf97–Cl123, Hf98–Cl122, O108–Ta121 and O113–Ta121 formed"}, {"state": "the path's start", "is": "a minimum", "energy_eV": -2.21, "lengths_Å": {"H117–Cl122": 2.62, "Ta121–O114": 2.16, "O114–H117": 0.97, "Ta121–O102": 3.19, "Ta121–Cl122": 2.36}, "other_bonds_since_the_reactants": "Hf97–Cl123, Hf98–Cl125 and O107–Ta121 formed"}, {"state": "the saddle", "is": "a saddle", "energy_eV": -1.59, "lengths_Å": {"H117–Cl122": 1.48, "Ta121–O114": 2.0, "O114–H117": 1.27, "Ta121–O102": 2.44, "Ta121–Cl122": 2.92}, "angles_deg": {"O114–H117–Cl122": 149, "Ta121–Cl122–H117": 56, "H117–O114–Ta121": 93, "Cl122–Ta121–O114": 62}, "imaginary_wavenumber_per_cm": 572, "stiff_vibrations_per_cm": [1323, 3582], "bonded_neighbours_Å": {"O102": "H111 0.97, Hf94 2.23, Hf97 2.26, Ta121 2.44", "O114": "Ta121 2.00, Hf94 2.22, Hf98 2.22", "H117": "Cl122 1.48", "Ta121": "O107 1.97, O114 2.00, O102 2.44, Cl124 2.29, Cl126 2.37, Cl123 2.49, Cl125 2.79, Cl122 2.92", "Cl122": "H117 1.48, Ta121 2.92"}, "bader_charges_e": {"O102": -1.29, "O114": -1.27, "H117": 0.52, "Ta121": 2.75, "Cl122": -0.54}, "gap_eV": {"r²SCAN+rVV10": 3.26, "HSE06-D3(BJ)": 4.25}, "dipole_e_Å": -0.69, "other_bonds_since_the_reactants": "Hf97–Cl123, Hf98–Cl125 and O107–Ta121 formed, and Ta121–Cl125 parted"}, {"state": "the path's end", "is": "a minimum", "energy_eV": -2.37, "lengths_Å": {"H117–Cl122": 1.3, "Ta121–O114": 1.87, "O114–H117": 1.91, "Ta121–O102": 2.23, "Ta121–Cl122": 4.57}, "stiff_vibrations_per_cm": [2624, 3553], "bonded_neighbours_Å": {"O102": "H111 0.98, Ta121 2.23, Hf94 2.25, Hf97 2.27", "O114": "Ta121 1.87, Hf98 2.28, Hf94 2.30", "H117": "Cl122 1.30", "Ta121": "O114 1.87, O107 1.93, O102 2.23, Cl124 2.27, Cl126 2.40, Cl123 2.45", "Cl122": "H117 1.30"}, "bader_charges_e": {"O102": -1.3, "O114": -1.23, "H117": 0.38, "Ta121": 2.8, "Cl122": -0.38}, "gap_eV": {"r²SCAN+rVV10": 3.42, "HSE06-D3(BJ)": 4.39}, "dipole_e_Å": -0.5, "other_bonds_since_the_reactants": "Hf97–Cl123, Hf98–Cl125 and O107–Ta121 formed, and Ta121–Cl125 parted"}, {"state": "the surface after the step", "is": "a minimum", "lengths_Å": {"Ta121–O114": 1.85, "Ta121–O102": 2.23}, "stiff_vibrations_per_cm": [3573], "bonded_neighbours_Å": {"O102": "H111 0.97, Ta121 2.23, Hf97 2.27, Hf94 2.27", "O114": "Ta121 1.85, Hf98 2.24, Hf94 2.26", "Ta121": "O114 1.85, O107 1.93, O102 2.23, Cl124 2.27, Cl126 2.41, Cl123 2.46"}, "bader_charges_e": {"O102": -1.29, "O114": -1.2, "Ta121": 2.79}, "gap_eV": {"r²SCAN+rVV10": 3.46, "HSE06-D3(BJ)": 4.42}, "band_edges_from_the_vacuum_eV": {"r²SCAN+rVV10": {"highest_filled": -7.45, "lowest_empty": -3.99}, "HSE06-D3(BJ)": {"highest_filled": -8.07, "lowest_empty": -3.64}}, "dipole_e_Å": -0.52, "other_bonds_since_the_reactants": "Hf97–Cl123, Hf98–Cl125 and O107–Ta121 formed, and Ta121–Cl125 parted"}, {"state": "the leaving gas", "is": "a molecule of HCl", "lengths_Å": {"H117–Cl122": 1.28}, "stiff_vibrations_per_cm": [2971], "bonded_neighbours_Å": {"H117": "Cl122 1.28", "Cl122": "H117 1.28"}, "bader_charges_e": {"H117": 0.29, "Cl122": -0.29}, "homo_lumo_gap_eV": {"r²SCAN+rVV10": 7.77, "HSE06-D3(BJ)": 8.29}}]}, "structures": {"about": "Positions in Å of the reacting groups and the atoms that hold them, with the vacuum along +z. The slab is periodic in its plane, so two bonded atoms may be printed a cell apart. The minima and saddles are r²SCAN+rVV10's.", "the path's start": "Hf94 1.67 7.89 15.50; Hf97 -1.40 10.63 15.87; Hf98 3.85 10.62 15.86; O102 0.50 9.57 15.97; O107 2.12 11.45 16.80; H111 1.07 10.34 16.17; O114 2.83 9.15 17.22; H117 3.29 8.43 17.68; Ta121 1.98 10.57 18.61; Cl122 3.32 9.36 20.13; Cl123 -0.36 11.57 18.21; Cl124 1.97 12.30 20.12; Cl125 4.48 11.52 18.22; Cl126 0.50 8.79 19.07", "the saddle": "Hf94 1.72 7.85 15.52; Hf97 -1.47 10.64 15.91; Hf98 3.84 10.61 15.85; O102 0.52 9.60 16.20; O107 2.09 11.49 16.75; H111 0.93 10.35 15.74; O114 2.82 9.03 17.04; H117 3.37 8.45 18.04; Ta121 1.73 10.23 18.22; Cl122 3.54 8.33 19.50; Cl123 -0.43 11.45 18.24; Cl124 1.86 11.17 20.31; Cl125 4.33 11.26 18.29; Cl126 0.39 8.37 18.80", "the path's end": "Hf94 1.72 7.83 15.51; Hf97 -1.52 10.64 15.90; Hf98 3.85 10.63 15.91; O102 0.50 9.62 16.13; O107 2.08 11.51 16.82; H111 0.84 10.34 15.58; O114 2.79 9.03 17.14; H117 3.89 7.75 18.04; Ta121 1.55 10.11 18.04; Cl122 4.82 6.94 18.45; Cl123 -0.53 11.37 18.34; Cl124 2.13 10.46 20.20; Cl125 4.59 11.41 18.20; Cl126 0.34 8.11 18.58"}, "notes_on_the_results": {"doubts": ["By the path's end, Hf98–Cl125 and O107–Ta121 formed, and Ta121–Cl125 parted too. The equation doesn't show that, and the energies include it.", "Another proposed path, which might be lower, came to nothing in DFT. It reacted in another way first."]}, "run_times": ["search for the step's paths with the learned potential PET-MAD and D3(BJ) (126 atoms): 6,627 s on 16 vCPUs (AMD EPYC).", "first guesses at the step's saddles with the learned potential PET-MAD and D3(BJ) (126 atoms): 456 s on 16 vCPUs (AMD EPYC).", "searches for saddles and their ends with a learned potential, and not DFT, 3 runs (126 atoms): 36 to 350 s each on one shared H100.", "turning groups about their bonds, with no energies: 2 s on 4 vCPUs (Intel Xeon).", "relaxations with a learned potential, and not DFT, 2 runs (124 to 126 atoms): 33 to 42 s each on one shared H100.", "checks of the proposed structures with the learned potential PET-MAD and D3(BJ), 2 runs (126 atoms): 36 to 845 s each on 8 vCPUs (AMD EPYC, Intel Xeon).", "r²SCAN+rVV10 relaxation in our DFT code, with the learned potential PET-MAD choosing the steps, 10 runs (120 to 126 atoms): 38 to 130 s each on 16 vCPUs (AMD EPYC, Intel Xeon).", "r²SCAN+rVV10 single point in our DFT code, with a search for lower electronic states, 13 runs (120 to 126 atoms): 98 to 264 s each on 16 vCPUs (AMD EPYC, Intel Xeon, Intel Xeon 6975P-C).", "r²SCAN+rVV10 relaxation of a molecule in our DFT code, with the learned potential PET-MAD choosing the steps, 2 runs (2 to 6 atoms): 15 to 44 s each on 8 vCPUs (AMD EPYC, Intel Xeon).", "r²SCAN+rVV10 single point of a molecule in our DFT code, with a search for lower electronic states, 2 runs (2 to 6 atoms): 19 to 27 s each on 8 vCPUs (AMD EPYC).", "r²SCAN+rVV10 search for saddles and their ends in our DFT code, with the learned potential PET-MAD choosing the steps (126 atoms): 3,475 s on 16 vCPUs (Intel Xeon).", "search for the lowest product with the learned potential PET-MAD and D3(BJ) (126 atoms): 592 s on 16 vCPUs (AMD EPYC).", "rev-vdW-DF2 single point in our DFT code, with a search for lower electronic states, 2 runs (120 to 124 atoms): 36 to 82 s each on 16 vCPUs (AMD EPYC, Intel Xeon).", "RPBE single point in our DFT code, with a search for lower electronic states, 2 runs (120 to 124 atoms): 29 to 61 s each on 16 vCPUs (AMD EPYC).", "HSE06-D3(BJ) single point in our DFT code, with a search for lower electronic states (124 atoms): 21 s on one H100.", "ωB97M-V single point in our DFT code, with a search for lower electronic states (124 atoms): 49 s on one H100.", "rev-vdW-DF2 single point of a molecule in our DFT code, with a search for lower electronic states, 2 runs (2 to 6 atoms): 28 to 38 s each on 8 vCPUs (Intel Xeon).", "RPBE single point of a molecule in our DFT code, with a search for lower electronic states, 2 runs (2 to 6 atoms): 15 to 23 s each on 8 vCPUs (Intel Xeon).", "HSE06-D3(BJ) single point of a molecule in our DFT code, with a search for lower electronic states, 2 runs (2 to 6 atoms): 38 to 58 s each on 8 vCPUs (Intel Xeon).", "ωB97M-V single point of a molecule in our DFT code, with a search for lower electronic states, 2 runs (2 to 6 atoms): 98 to 107 s each on 8 vCPUs (Intel Xeon).", "HSE06-D3(BJ) single point in our DFT code, with a search for lower electronic states (120 atoms): 23 s on one H200.", "ωB97M-V single point in our DFT code, with a search for lower electronic states (120 atoms): 43 s on one H200.", "rev-vdW-DF2 single points on 4 structures in our DFT code, with a search for lower electronic states (126 atoms): 303 s on 16 vCPUs (Intel Xeon 6975P-C).", "RPBE single points on 4 structures in our DFT code, with a search for lower electronic states (126 atoms): 327 s on 16 vCPUs (Intel Xeon).", "HSE06-D3(BJ) single points on 4 structures in our DFT code, with a search for lower electronic states (126 atoms): 78 s on one H100.", "ωB97M-V single points on 4 structures in our DFT code, with a search for lower electronic states (126 atoms): 210 s on one H100.", "r²SCAN+rVV10 force constants by finite differences in our DFT code, 5 runs (120 to 126 atoms): 454 to 1,037 s each on 16 vCPUs (AMD EPYC, Intel Xeon).", "r²SCAN+rVV10 force constants by finite differences in our DFT code, 2 runs (2 to 6 atoms): 63 to 253 s each on 8 vCPUs (Intel Xeon)."]}